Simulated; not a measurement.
{"formula": "RbZn2(SeO3)2(OH)", "space_group": "P-1", "property": "electric field gradients and quadrupole couplings", "method": {"name": "r²SCAN", "program": "dft", "known_error": "In our tests on 74 crystals, 83 quadrupole couplings of various elements lay typically 10% from the measured ones, and within 25% four times in five, though small ones can be far off."}, "notes": ["The gradients are for atoms at rest. Vzz is the tensor's principal value of largest size. A coupling is the size of eQVzz/h, for the isotope's tabulated quadrupole moment Q (Stone, IAEA, INDC(NDS)-0833, 2021). A site's number counts its element's sites in the structure's order.", "Our tests had no ²H. Where water or a CH₃, NH₃ or NH₄ group turns, a measured coupling is an average, and can be far smaller.", "The remaining notes are on the crystal's structure and ground state.", "The gap in r²SCAN is typically 20 to 30% too narrow, by our tests."], "values": {"sites": {"Rb": {"Vzz_1e21_V_per_m2": 2.5, "asymmetry": 0.45, "isotope": "87Rb", "quadrupole_coupling_size_MHz": 8.08, "highest_NQR_line_MHz": 4.17}, "Zn1": {"Vzz_1e21_V_per_m2": 3.52, "asymmetry": 0.33, "Vzz_axis": "at 86° to its shortest bond (to O)", "isotope": "67Zn", "quadrupole_coupling_size_MHz": 10.4, "highest_NQR_line_MHz": 3.05}, "Zn2": {"Vzz_1e21_V_per_m2": 3.45, "asymmetry": 0.37, "Vzz_axis": "at 87° to its shortest bond (to O)", "isotope": "67Zn", "quadrupole_coupling_size_MHz": 10.2, "highest_NQR_line_MHz": 2.98}, "H": {"Vzz_1e21_V_per_m2": 3.74, "asymmetry": 0.09, "isotope": "2H", "quadrupole_coupling_size_MHz": 0.258, "highest_NQR_line_MHz": 0.199}, "Se1": {"Vzz_1e21_V_per_m2": -35.9, "asymmetry": 0.01}, "Se2": {"Vzz_1e21_V_per_m2": -35.8, "asymmetry": 0.01}, "O1": {"Vzz_1e21_V_per_m2": 13.4, "asymmetry": 0.36, "isotope": "17O", "quadrupole_coupling_size_MHz": 8.27, "highest_NQR_line_MHz": 2.42}, "O2": {"Vzz_1e21_V_per_m2": 13.5, "asymmetry": 0.34, "isotope": "17O", "quadrupole_coupling_size_MHz": 8.38, "highest_NQR_line_MHz": 2.46}, "O3": {"Vzz_1e21_V_per_m2": 13.5, "asymmetry": 0.39, "isotope": "17O", "quadrupole_coupling_size_MHz": 8.33, "highest_NQR_line_MHz": 2.43}, "O4": {"Vzz_1e21_V_per_m2": 13.4, "asymmetry": 0.32, "isotope": "17O", "quadrupole_coupling_size_MHz": 8.27, "highest_NQR_line_MHz": 2.43}, "O5": {"Vzz_1e21_V_per_m2": 13.6, "asymmetry": 0.38, "isotope": "17O", "quadrupole_coupling_size_MHz": 8.44, "highest_NQR_line_MHz": 2.46}, "O6": {"Vzz_1e21_V_per_m2": 13.4, "asymmetry": 0.3, "isotope": "17O", "quadrupole_coupling_size_MHz": 8.29, "highest_NQR_line_MHz": 2.45}, "O7": {"Vzz_1e21_V_per_m2": -11.2, "asymmetry": 0.7, "isotope": "17O", "quadrupole_coupling_size_MHz": 6.91, "highest_NQR_line_MHz": 1.92}}}, "structure": {"cell": {"a": 4.903, "b": 7.371, "c": 11.818, "alpha": 89.73, "beta": 102.07, "gamma": 108.9}, "sites": [["Rb", "2i", 0.0352, 0.3731, 0.2098], ["Zn", "2i", 0.3007, 0.0069, 0.1434], ["Zn", "2i", 0.4203, 0.7043, 0.5753], ["H", "2i", 0.4074, 0.9714, 0.3478], ["Se", "2i", 0.1429, 0.2557, 0.5966], ["Se", "2i", 0.3701, 0.262, 0.9257], ["O", "2i", 0.1338, 0.0387, 0.8774], ["O", "2i", 0.1974, 0.2956, 0.4604], ["O", "2i", 0.2221, 0.7624, 0.4257], ["O", "2i", 0.3147, 0.4793, 0.6655], ["O", "2i", 0.3097, 0.7533, 0.1022], ["O", "2i", 0.4261, 0.251, 0.0727], ["O", "2i", 0.4703, 0.0871, 0.3065]], "relaxed_in": "r²SCAN", "starting_structure": "a calculated one from the Materials Project"}, "ground_state": {"method": "r²SCAN", "program": "dft", "energy_above_hull_meV_per_atom": 0, "magnetic_order": "none"}, "run_times": {"this_property": ["r²SCAN single point with electric field gradients (26 atoms, 112 k-points): 16 s on 16 vCPUs (AMD EPYC)."]}}